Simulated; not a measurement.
{"material": "Zr₂Si on AlAs(110)", "family": "metallic compounds on III–V and II–VI semiconductors", "design": {"semiconductor": "AlAs", "face": "(110)", "contact": "Zr2Si"}, "name": "Zr₂Si on AlAs(110)", "semiconductor": "AlAs", "semiconductor_face": "(110)", "contact": "Zr2Si", "contact_structure": "relaxed from COD 2310931", "contact_space_group": "I4/mcm", "spin": "none, so any magnetic order is left out", "terminating_element": null, "segregated_element": null, "method": "Periodic cells of alternating semiconductor and contact, each with two interfaces and its own orientation of the contact, which takes the strain. The learned potential PET-MAD chose each cell's endings and arrangement. Our DFT code then relaxed all but the semiconductor's middle in r²SCAN (PAW, 480 eV). A barrier joins r²SCAN's Fermi level to the bulk's HSE06 band edges through the electrostatic potential in that middle, with spin–orbit coupling in the valence edge. It and the interface energy are means of the cell's two interfaces. The interface energy is against the bulk semiconductor and the strained contact, whose strain energy is the learned potential's, at the chemical potentials given, which are in the middle of any range that is left free, and against the pure element for any added atoms. That with no reservoir has each cell at the potentials that favour it least, of those that the two crystals allow. A relaxation has settled once its forces are under 0.12 eV/Å and the next step promises under 0.03 eV, or once they are under 0.35 eV/Å and two steps have gained under 0.03 eV.", "check_against_measurements": {"summary": "This method failed its comparison with measurements on such contacts. Against 47 published barriers of cleanly laid contacts on III–V crystals, nearly all pure metals and two on an antimony-covered face, it was 0.30 eV off (root mean square), and 0.19 eV too low on average. The difference between two contacts on one crystal was 0.22 eV off, which is worse than the 0.17 eV of predicting none, though the difference between two semiconductors under one metal did beat that. These compounds, the ordered alloys and interface energies are unchecked. So these values are this method's, and aren't known to be a real contact's.", "properties": {}}, "notes": ["arsenic's chemical potential is against its layers as r²SCAN relaxed them, which lie much further apart than in grey arsenic", "every interface is clean and at 0 K; the search lets the outer 3 to 4 Å of each crystal mix, which for a reactive metal can take up most or all of the contact, as that may be only 11 Å thick", "the search is short and can miss the lowest arrangement, and the barriers have no image lowering or band bending", "the k-mesh is shifted to leave out the zone's centre, so states at a band's very edge aren't sampled; a negative barrier means that the Fermi level lies in the band, and its size is rough", "VASP supplied the band edges' small steps from the k-mesh to the true extrema, and the spin–orbit shift"], "caution": "Some of these results are doubtful; see the notes after them.", "electron_barrier_eV": 0.71, "hole_barrier_eV": 1.28, "hse06_band_gap_eV": 1.99, "interface_energy_J_per_m2": 1.04, "interface_energy_with_no_reservoir_J_per_m2": 1.52, "values_are": "means over the cells", "cells_without_a_result": 0, "barrier_standard_error_eV": 0.14, "barrier_standard_error_is": "from the 0.14 eV by which such a contact's cells usually scatter", "chemical_potentials_against_the_elements_eV": {"Al": -0.63, "As": -0.63, "Zr": -0.63, "Si": -1.25}, "cells": [{"contact_face": "(101)", "contact_strains_percent": [5.5, -4.0], "area_angstrom2": 113.9, "formula": "Al62As64Si24Zr57", "electron_barrier_eV": 0.71, "hole_barrier_eV": 1.28, "interface_energy_J_per_m2": 1.04, "k_mesh": [6, 2, 1], "largest_force_eV_per_angstrom": 0.098, "relaxation_settled": true, "thickest_mixed_layer_angstrom": 1.8, "contact_atoms": 81, "contact_atoms_over_3.6_angstrom_from_the_semiconductors": 47, "structure_from_the_learned_potential": {"lattice_angstrom": [[0.0, 5.676, 0.0], [-20.069, 0.0, 0.0], [3.732, -0.407, 39.352]], "species": ["Zr", "Zr", "Zr", "Zr", "Si", "Si", "Si", "Si", "Zr", "Zr", "Zr", "Zr", "Zr", "Zr", "Zr", "Zr", "Al", "Al", "Al", "Al", "As", "As", "As", "As", "As", "As", "As", "As", "Al", "As", "Al", "Al", "Al", "Al", "Al", "Al", "Al", "Al", "Al", "As", "As", "As", "As", "As", "Al", "As", "Al", "As", "Al", "As", "Al", "As", "Al", "As", "Al", "As", "Al", "As", "Al", "As", "Al", "As", "Al", "As", "Al", "As", "Al", "As", "Al", "As", "Al", "As", "Al", "As", "Al", "As", "Al", "As", "Al", "As", "Al", "As", "Al", "As", "Al", "As", "Al", "As", "Al", "As", "Al", "As", "Al", "As", "Al", "As", "Al", "As", "Al", "As", "Al", "As", "Al", "As", "Al", "As", "Al", "As", "Al", "As", "Al", "As", "Al", "As", "As", "As", "As", "Al", "As", "As", "Al", "Al", "Al", "Al", "Al", "Al", "Al", "Al", "As", "As", "Al", "As", "As", "As", "As", "Zr", "Zr", "As", "As", "As", "Al", "Al", "Zr", "Al", "Zr", "Zr", "As", "Zr", "Zr", "Zr", "Zr", "Si", "Si", "Si", "Si", "Zr", "Zr", "Zr", "Zr", "Zr", "Zr", "Zr", "Zr", "Si", "Si", "Si", "Si", "Zr", "Zr", "Zr", "Zr", "Zr", "Zr", "Zr", "Zr", "Si", "Si", "Si", "Si", "Zr", "Zr", "Zr", "Zr", "Zr", "Zr", "Zr", "Zr", "Si", "Si", "Si", "Si", "Zr", "Zr", "Zr", "Zr", "Zr", "Zr", "Zr", "Zr", "Si", "Si", "Si", "Si", "Zr", "Zr", "Zr", "Zr"], "cartesian_positions_angstrom": [[-14.278, 2.272, -14.938], [-4.254, 5.082, -14.671], [-19.255, 0.945, -14.687], [-9.346, 3.786, -14.677], [-4.97, 2.101, -14.525], [-14.974, 5.195, -14.589], [-19.998, 3.828, -14.316], [-10.071, 0.949, -14.312], [-12.33, 4.948, -14.251], [-17.239, 3.696, -14.093], [-7.245, 0.536, -13.949], [-2.289, 2.431, -13.748], [-1.471, 5.427, -12.55], [-16.236, 1.152, -12.583], [-6.154, 3.166, -12.453], [-12.09, 1.865, -12.518], [-14.463, 3.72, -12.551], [-19.34, 2.293, -12.228], [-8.989, 2.082, -12.23], [-18.806, 5.18, -12.251], [-3.765, 4.211, -12.07], [-8.387, 4.539, -12.098], [-12.136, 4.434, -11.726], [-16.664, 3.99, -11.46], [-1.96, 1.438, -10.304], [-6.024, 1.448, -10.223], [-14.069, 1.524, -10.201], [-10.128, 1.517, -10.062], [-3.991, 5.69, -10.072], [-18.123, 1.441, -10.044], [-8.072, 5.736, -9.99], [0.001, 5.578, -9.967], [-16.047, 5.714, -9.827], [-12.125, 5.744, -9.768], [-2.021, 2.761, -8.126], [-5.994, 2.78, -8.104], [-14.059, 2.806, -8.057], [-18.061, 2.846, -8.014], [-9.999, 2.883, -8.012], [-3.996, 4.236, -8.073], [-7.991, 4.256, -8.037], [-0.026, 4.188, -7.996], [-16.039, 4.229, -7.933], [-12.052, 4.21, -7.93], [-12.041, 0.0, -6.021], [-14.048, 1.419, -6.021], [-8.028, 0.0, -6.021], [-10.034, 1.419, -6.021], [-4.014, 0.0, -6.021], [-6.021, 1.419, -6.021], [0.0, 0.0, -6.021], [-2.007, 1.419, -6.021], [-16.055, 0.0, -6.021], [-18.062, 1.419, -6.021], [-10.034, 2.838, -4.014], [-12.041, 4.257, -4.014], [-6.021, 2.838, -4.014], [-8.028, 4.257, -4.014], [-2.007, 2.838, -4.014], [-4.014, 4.257, -4.014], [-18.062, 2.838, -4.014], [0.0, 4.257, -4.014], [-14.048, 2.838, -4.014], [-16.055, 4.257, -4.014], [-8.028, 0.0, -2.007], [-10.034, 1.419, -2.007], [-4.014, 0.0, -2.007], [-6.021, 1.419, -2.007], [0.0, 0.0, -2.007], [-2.007, 1.419, -2.007], [-16.055, 0.0, -2.007], [-18.062, 1.419, -2.007], [-12.041, 0.0, -2.007], [-14.048, 1.419, -2.007], [-6.021, 2.838, 0.0], [-8.028, 4.257, 0.0], [-2.007, 2.838, 0.0], [-4.014, 4.257, 0.0], [-18.062, 2.838, 0.0], [0.0, 4.257, 0.0], [-14.048, 2.838, 0.0], [-16.055, 4.257, 0.0], [-10.034, 2.838, 0.0], [-12.041, 4.257, 0.0], [-4.014, 0.0, 2.007], [-6.021, 1.419, 2.007], [0.0, 0.0, 2.007], [-2.007, 1.419, 2.007], [-16.055, 0.0, 2.007], [-18.062, 1.419, 2.007], [-12.041, 0.0, 2.007], [-14.048, 1.419, 2.007], [-8.028, 0.0, 2.007], [-10.034, 1.419, 2.007], [-2.007, 2.838, 4.014], [-4.014, 4.257, 4.014], [-18.062, 2.838, 4.014], [0.0, 4.257, 4.014], [-14.048, 2.838, 4.014], [-16.055, 4.257, 4.014], [-10.034, 2.838, 4.014], [-12.041, 4.257, 4.014], [-6.021, 2.838, 4.014], [-8.028, 4.257, 4.014], [0.0, 0.0, 6.021], [-2.007, 1.419, 6.021], [-16.055, 0.0, 6.021], [-18.062, 1.419, 6.021], [-12.041, 0.0, 6.021], [-14.048, 1.419, 6.021], [-8.028, 0.0, 6.021], [-10.034, 1.419, 6.021], [-4.014, 0.0, 6.021], [-6.021, 1.419, 6.021], [-0.029, 4.228, 7.956], [-11.998, 4.278, 7.97], [-16.104, 4.284, 8.07], [-14.032, 2.944, 7.951], [-8.018, 4.223, 8.08], [-3.989, 4.237, 8.083], [-18.109, 2.841, 7.991], [-1.992, 2.787, 8.014], [-10.034, 2.796, 8.092], [-5.986, 2.802, 8.112], [-16.01, 0.336, 9.822], [-12.161, 5.81, 9.847], [-8.1, 5.735, 10.033], [-0.207, 5.316, 10.133], [-14.038, 1.696, 9.994], [-1.921, 1.404, 10.031], [-3.815, 5.6, 10.131], [-18.284, 1.464, 10.102], [-10.094, 1.528, 10.256], [-5.978, 1.319, 10.246], [-12.488, 4.238, 11.704], [-17.964, 4.702, 11.76], [-0.668, 2.768, 12.006], [-7.938, 4.434, 12.156], [-2.891, 4.261, 12.176], [-15.634, 5.783, 12.382], [-17.394, 2.042, 12.407], [-6.621, 2.223, 12.516], [-5.367, 5.093, 12.654], [-11.507, 0.599, 12.74], [-14.253, 2.379, 12.73], [-10.195, 3.226, 12.743], [-19.467, 0.578, 13.57], [-4.0, 2.39, 14.03], [-8.873, 0.6, 14.108], [-13.824, 5.069, 14.221], [-18.973, 3.528, 14.343], [-16.211, 3.444, 14.507], [-1.346, 2.217, 14.628], [-6.217, 0.843, 14.697], [-11.173, 4.869, 14.795], [-1.905, 5.013, 14.72], [-16.936, 0.567, 14.862], [-6.988, 3.635, 14.924], [-11.948, 2.032, 15.09], [-4.504, 4.944, 16.253], [-9.487, 3.417, 16.306], [-14.517, 2.055, 16.282], [-19.609, 0.716, 16.39], [-5.211, 2.139, 16.57], [-10.186, 0.572, 16.642], [-15.24, 4.916, 16.624], [-0.262, 3.577, 16.688], [-7.5, 0.573, 17.061], [-12.534, 4.79, 17.142], [-17.555, 3.402, 17.037], [-2.534, 2.019, 17.024], [-1.944, 5.011, 18.343], [-6.906, 3.544, 18.297], [-11.944, 2.077, 18.328], [-16.987, 0.702, 18.324], [-4.202, 3.482, 18.732], [-9.203, 2.014, 18.729], [-14.289, 0.624, 18.752], [-19.288, 4.878, 18.765], [-4.91, 0.634, 19.061], [-9.929, 4.844, 19.077], [-15.011, 3.455, 19.094], [-20.016, 2.055, 19.123], [-2.529, 1.977, 20.483], [-7.492, 0.542, 20.408], [-12.571, 4.834, 20.42], [-17.588, 3.413, 20.499], [-3.244, 4.812, 20.824], [-8.211, 3.365, 20.752], [-13.298, 1.999, 20.786], [-18.306, 0.559, 20.834], [-5.505, 3.264, 21.213], [-10.555, 1.887, 21.146], [-15.606, 0.512, 21.258], [-0.523, 4.715, 21.253], [-19.993, 2.02, 22.519], [-4.961, 0.586, 22.573], [-9.962, 4.868, 22.332], [-15.007, 3.485, 22.508], [-2.237, 0.466, 22.933], [-7.237, 4.704, 22.783], [-12.268, 3.377, 22.804], [-17.312, 1.988, 23.022], [-2.951, 3.321, 23.297], [-7.97, 1.896, 23.204], [-12.994, 0.539, 23.212], [-18.012, 4.831, 23.35]]}, "structure_relaxed_in_r2scan": {"lattice_angstrom": [[0.0, 5.676, 0.0], [-20.069, 0.0, 0.0], [3.78, -0.428, 39.319]], "species": ["Zr", "Zr", "Zr", "Zr", "Si", "Si", "Si", "Si", "Zr", "Zr", "Zr", "Zr", "Zr", "Zr", "Zr", "Zr", "Al", "Al", "Al", "Al", "As", "As", "As", "As", "As", "As", "As", "As", "Al", "As", "Al", "Al", "Al", "Al", "Al", "Al", "Al", "Al", "Al", "As", "As", "As", "As", "As", "Al", "As", "Al", "As", "Al", "As", "Al", "As", "Al", "As", "Al", "As", "Al", "As", "Al", "As", "Al", "As", "Al", "As", "Al", "As", "Al", "As", "Al", "As", "Al", "As", "Al", "As", "Al", "As", "Al", "As", "Al", "As", "Al", "As", "Al", "As", "Al", "As", "Al", "As", "Al", "As", "Al", "As", "Al", "As", "Al", "As", "Al", "As", "Al", "As", "Al", "As", "Al", "As", "Al", "As", "Al", "As", "Al", "As", "Al", "As", "Al", "As", "As", "As", "As", "Al", "As", "As", "Al", "Al", "Al", "Al", "Al", "Al", "Al", "Al", "As", "As", "Al", "As", "As", "As", "As", "Zr", "Zr", "As", "As", "As", "Al", "Al", "Zr", "Al", "Zr", "Zr", "As", "Zr", "Zr", "Zr", "Zr", "Si", "Si", "Si", "Si", "Zr", "Zr", "Zr", "Zr", "Zr", "Zr", "Zr", "Zr", "Si", "Si", "Si", "Si", "Zr", "Zr", "Zr", "Zr", "Zr", "Zr", "Zr", "Zr", "Si", "Si", "Si", "Si", "Zr", "Zr", "Zr", "Zr", "Zr", "Zr", "Zr", "Zr", "Si", "Si", "Si", "Si", "Zr", "Zr", "Zr", "Zr", "Zr", "Zr", "Zr", "Zr", "Si", "Si", "Si", "Si", "Zr", "Zr", "Zr", "Zr"], "cartesian_positions_angstrom": [[-14.284, 2.316, -14.954], [-4.271, 5.124, -14.708], [-19.289, 0.972, -14.728], [-9.357, 3.826, -14.677], [-5.005, 2.139, -14.519], [-15.01, 5.24, -14.572], [-20.027, 3.855, -14.306], [-10.102, 1.036, -14.293], [-12.384, 5.032, -14.265], [-17.251, 3.688, -14.101], [-7.275, 0.525, -13.969], [-2.335, 2.429, -13.798], [-1.493, 5.456, -12.58], [-16.165, 1.19, -12.491], [-6.192, 3.137, -12.435], [-12.144, 1.868, -12.485], [-14.482, 3.78, -12.573], [-19.367, 2.301, -12.284], [-8.962, 2.06, -12.234], [-18.805, 5.167, -12.278], [-3.806, 4.227, -12.098], [-8.402, 4.537, -12.072], [-12.159, 4.452, -11.752], [-16.65, 3.955, -11.447], [-1.955, 1.432, -10.292], [-6.02, 1.451, -10.175], [-14.086, 1.507, -10.188], [-10.141, 1.523, -10.061], [-3.983, 5.69, -10.088], [-18.089, 1.436, -10.071], [-8.078, 5.754, -9.993], [0.016, 5.585, -9.981], [-16.029, 5.666, -9.805], [-12.122, 5.74, -9.765], [-2.015, 2.754, -8.132], [-5.98, 2.794, -8.096], [-14.05, 2.796, -8.064], [-18.064, 2.833, -8.028], [-9.995, 2.886, -8.018], [-3.985, 4.245, -8.07], [-7.985, 4.264, -8.033], [-0.02, 4.19, -7.998], [-16.038, 4.208, -7.909], [-12.05, 4.207, -7.921], [-12.041, 0.0, -6.021], [-14.048, 1.419, -6.021], [-8.028, 0.0, -6.021], [-10.034, 1.419, -6.021], [-4.014, 0.0, -6.021], [-6.021, 1.419, -6.021], [0.0, 0.0, -6.021], [-2.007, 1.419, -6.021], [-16.055, 0.0, -6.021], [-18.062, 1.419, -6.021], [-10.034, 2.838, -4.014], [-12.041, 4.257, -4.014], [-6.021, 2.838, -4.014], [-8.028, 4.257, -4.014], [-2.007, 2.838, -4.014], [-4.014, 4.257, -4.014], [-18.062, 2.838, -4.014], [0.0, 4.257, -4.014], [-14.048, 2.838, -4.014], [-16.055, 4.257, -4.014], [-8.028, 0.0, -2.007], [-10.034, 1.419, -2.007], [-4.014, 0.0, -2.007], [-6.021, 1.419, -2.007], [0.0, 0.0, -2.007], [-2.007, 1.419, -2.007], [-16.055, 0.0, -2.007], [-18.062, 1.419, -2.007], [-12.041, 0.0, -2.007], [-14.048, 1.419, -2.007], [-6.021, 2.838, 0.0], [-8.028, 4.257, 0.0], [-2.007, 2.838, 0.0], [-4.014, 4.257, 0.0], [-18.062, 2.838, 0.0], [0.0, 4.257, 0.0], [-14.048, 2.838, 0.0], [-16.055, 4.257, 0.0], [-10.034, 2.838, 0.0], [-12.041, 4.257, 0.0], [-4.014, 0.0, 2.007], [-6.021, 1.419, 2.007], [0.0, 0.0, 2.007], [-2.007, 1.419, 2.007], [-16.055, 0.0, 2.007], [-18.062, 1.419, 2.007], [-12.041, 0.0, 2.007], [-14.048, 1.419, 2.007], [-8.028, 0.0, 2.007], [-10.034, 1.419, 2.007], [-2.007, 2.838, 4.014], [-4.014, 4.257, 4.014], [-18.062, 2.838, 4.014], [0.0, 4.257, 4.014], [-14.048, 2.838, 4.014], [-16.055, 4.257, 4.014], [-10.034, 2.838, 4.014], [-12.041, 4.257, 4.014], [-6.021, 2.838, 4.014], [-8.028, 4.257, 4.014], [0.0, 0.0, 6.021], [-2.007, 1.419, 6.021], [-16.055, 0.0, 6.021], [-18.062, 1.419, 6.021], [-12.041, 0.0, 6.021], [-14.048, 1.419, 6.021], [-8.028, 0.0, 6.021], [-10.034, 1.419, 6.021], [-4.014, 0.0, 6.021], [-6.021, 1.419, 6.021], [-0.011, 4.22, 7.953], [-11.988, 4.271, 7.955], [-16.095, 4.277, 8.061], [-14.029, 2.938, 7.958], [-8.016, 4.228, 8.074], [-3.989, 4.241, 8.071], [-18.097, 2.822, 8.024], [-1.982, 2.795, 8.02], [-10.032, 2.792, 8.091], [-5.983, 2.81, 8.112], [-15.982, 0.297, 9.859], [-12.14, 5.787, 9.846], [-8.089, 5.736, 10.033], [-0.254, 5.314, 10.14], [-14.01, 1.668, 9.985], [-1.923, 1.426, 10.035], [-3.804, 5.613, 10.114], [-18.262, 1.403, 10.092], [-10.085, 1.529, 10.246], [-5.969, 1.344, 10.249], [-12.469, 4.236, 11.721], [-18.025, 4.819, 11.811], [-0.651, 2.803, 12.031], [-7.944, 4.47, 12.181], [-2.887, 4.267, 12.153], [-15.671, 5.85, 12.421], [-17.39, 2.151, 12.383], [-6.715, 2.223, 12.499], [-5.364, 5.05, 12.649], [-11.486, 0.6, 12.72], [-14.267, 2.421, 12.72], [-10.143, 3.205, 12.743], [-19.495, 0.68, 13.609], [-3.986, 2.419, 14.028], [-8.891, 0.624, 14.149], [-13.851, 5.105, 14.22], [-18.98, 3.614, 14.356], [-16.247, 3.44, 14.548], [-1.349, 2.184, 14.604], [-6.214, 0.852, 14.674], [-11.187, 4.885, 14.788], [-1.916, 5.01, 14.731], [-16.985, 0.576, 14.882], [-6.997, 3.641, 14.962], [-11.963, 2.034, 15.06], [-4.507, 4.923, 16.262], [-9.498, 3.406, 16.285], [-14.547, 2.077, 16.305], [-19.613, 0.69, 16.416], [-5.236, 2.107, 16.565], [-10.223, 0.558, 16.642], [-15.274, 4.913, 16.619], [-0.285, 3.529, 16.689], [-7.532, 0.556, 17.027], [-12.565, 4.791, 17.115], [-17.583, 3.408, 17.05], [-2.563, 2.009, 17.001], [-1.936, 5.002, 18.344], [-6.904, 3.527, 18.285], [-11.941, 2.097, 18.319], [-16.987, 0.694, 18.324], [-4.207, 3.486, 18.72], [-9.202, 2.006, 18.712], [-14.287, 0.631, 18.745], [-19.293, 4.886, 18.765], [-4.922, 0.633, 19.058], [-9.953, 4.828, 19.074], [-15.031, 3.455, 19.094], [-20.026, 2.052, 19.129], [-2.512, 1.995, 20.457], [-7.462, 0.55, 20.381], [-12.557, 4.839, 20.392], [-17.567, 3.444, 20.474], [-3.245, 4.828, 20.823], [-8.207, 3.37, 20.734], [-13.294, 2.005, 20.774], [-18.298, 0.575, 20.835], [-5.516, 3.28, 21.184], [-10.558, 1.885, 21.111], [-15.588, 0.501, 21.241], [-0.525, 4.738, 21.22], [-19.986, 2.051, 22.482], [-4.941, 0.621, 22.559], [-9.939, 4.86, 22.32], [-14.98, 3.468, 22.512], [-2.222, 0.502, 22.89], [-7.217, 4.73, 22.762], [-12.255, 3.38, 22.772], [-17.307, 1.984, 22.974], [-2.946, 3.332, 23.273], [-7.969, 1.928, 23.168], [-12.994, 0.531, 23.173], [-18.017, 4.821, 23.321]]}}], "notes_on_the_results": {"notes": ["in its cell the two crystals have mixed, so the interface isn't abrupt: the barrier there is that of the mixed layer found, and not of the contact's own crystal and face, and the interface energy includes the heat of that reaction, as far as this thin cell and short search let it go", "the search could add or remove atoms at the chemical potentials given, as if from a reservoir, and the interface energy includes what that gained; had the two crystals been their only source, with pure elements left over, the same cells would give 1.52 J/m², or less if those elements reacted in turn"]}, "run_times": ["structure search with the learned potential PET-MAD (207 atoms): 863 s on 16 vCPUs (AMD EPYC).", "r²SCAN relaxation in our DFT code (207 atoms): 213 s on 60 vCPUs (Intel Xeon).", "r²SCAN single point in our DFT code (207 atoms): 987 s on 60 vCPUs (Intel Xeon)."]}